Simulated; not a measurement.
{"formula": "YFeB14", "space_group": "Imma", "property": "plasma frequency and Fermi velocity", "method": {"name": "r²SCAN", "program": "The DFT code and BoltzTraP2 26.3.1", "known_error": "In our tests on 28 metals, its plasma frequencies missed the measured ones by 13% in the median and were mostly too high, most of all in the magnets Fe and FeSn, at 1.7 and 2.6 times the measured."}, "notes": ["BoltzTraP2 interpolated the bands from 3312 irreducible k-points. The sums over the Fermi surface are at 300 K, without spin–orbit coupling. The plasma frequency is Drude's, unscreened. All electrons are taken to have one mean free path λ, which isn't calculated. Correlations that make electrons heavier are left out.", "These are the figures of the magnetic order that is given, and can change much with that order.", "The remaining notes are on the crystal's structure and ground state.", "r²SCAN puts the magnetic metals Cr, Fe and Co too low in energy beside many of their compounds, so one that has been made can seem unstable, most of all where that element is among its competing phases.", "r²SCAN can give a metal moments that are too large, or that the real one lacks, and can choose the wrong order."], "values": {"plasma_frequency_eV": 1.72, "rms_fermi_velocity_1e5_m_per_s": 3.24, "resistivity_times_mean_free_path_1e-16_ohm_m2": 57.6, "lowest_plasma_frequency_eV": 1.31, "highest_plasma_frequency_eV": 2.18, "resistivity_times_mean_free_path_along_best_axis_1e-16_ohm_m2": 35.6, "resistivity_times_mean_free_path_along_worst_axis_1e-16_ohm_m2": 96.8}, "structure": {"cell": {"a": 5.849, "b": 10.561, "c": 8.258}, "sites": [["Y", "4e", 0, 0.25, 0.6343], ["Fe", "4c", 0.25, 0.25, 0.25], ["B", "8h", 0, 0.0879, 0.1686], ["B", "8h", 0, 0.1374, 0.3708], ["B", "8h", 0, 0.1668, 0.9651], ["B", "16j", 0.1605, 0.0602, 0.8387], ["B", "16j", 0.2482, 0.0793, 0.0468]], "relaxed_in": "r²SCAN", "starting_structure": "a calculated one from the Alexandria database"}, "ground_state": {"method": "r²SCAN", "program": "dft", "energy_above_hull_meV_per_atom": 68, "magnetic_order": "antiferromagnetic"}, "notes_on_the_results": {"notes": ["The plasma frequency is 2.18 eV along a, 1.54 along b and 1.31 along c, with a root mean square of 1.72. On their own k-mesh, these sums have 0.085 states per eV and atom at the Fermi level.", "The resistivity times λ is 35.6 × 10⁻¹⁶ Ω m² along a, 73.3 along b and 96.8 along c, with a harmonic mean of 57.6."]}, "run_times": {"this_property": ["r²SCAN single point with band energies, 21 runs (64 atoms, 200 k-points, spin-polarised): from 33 s (bands at 36 k-points) to 4.5 min (bands at 320 k-points) on 16 vCPUs, summing to 42 min.", "BoltzTraP2, band interpolation and Boltzmann transport, 5 runs (64 atoms): from 3 s (14 bands, 36 irreducible k-points) to 10 s (16 bands, 1,284 irreducible k-points) on 4 vCPUs (Intel Xeon), summing to 23 s.", "BoltzTraP2, band interpolation and Boltzmann transport (64 atoms, 16 bands, 3,312 irreducible k-points): 64 s on 32 vCPUs (AMD EPYC).", "Together these used 12 vCPU-hours."]}}